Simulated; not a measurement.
{"series": "Films of Ti3Al (D019) with diffuse faces", "what_changes": "the face and the current's direction", "about": "These values are gathered from the members' own records, and the series may have further members that aren't given here. A pair of members is compared in the methods that have both. The methods disagree on it if two put it in opposite orders, each by more than any stated margin, and it's otherwise too close to tell if one is within that margin. Signs are counted likewise. A percentage is null where the mean size is within the margin. Agreement between methods doesn't show that they're right.", "quantities": [{"quantity": "the resistivity at 10 nm and 295 K, in µΩ cm", "methods_and_checks": ["Plane-wave PAW DFT, on perfect crystals, each at its functional's own 0 K lattice. Each film or square line is a flawless single crystal at 295 K, with the bulk's bands, and with walls that are assumed to scatter every electron diffusely. Grain boundaries, liners, surface states and confinement are left out, so the narrowest widths only show that model's limit. It's solved in the relaxation-time approximation, in which each state takes the transport time of the nearest patch of the Fermi surface in the bulk's full Boltzmann solution for scattering by phonons. A mean is over 192 evenly spread orientations, as for long grains in series. This model passed its lab check on elemental metals' films. With diffuse faces the main method differed from 16 measured rises in resistivity of thin single-crystal films, of 6 elemental metals and nearly all from one laboratory, by 39% on average (12 too low), where our limit for passing is 50%, and gave about half of the one magnet's. It differed from 12 less certain values by a factor of 1.5 on average. An earlier study of this model missed a stricter limit on more films. Lines are unchecked. No compound has a firm check. The indices count a conventional cell whose a, b and c are 5.75, 5.75 and 4.63 Å. It came out as an ordered magnet in r²SCAN, and is taken as fully ordered there. Its ordering temperature wasn't calculated. Our search can't find a magnetic order that needs a wider cell, or that is lower only once its own lattice has relaxed. Opposed moments may lower its symmetry, but its lattice and tensors are given in the full one. In r²SCAN the program warned that its electrons respond so strongly that its phonons and their couplings may hold only for tiny displacements. A magnet's two spins are assumed to conduct apart, with no mixing and no scattering by magnons, so its resistivity can be far too low and its paths far too long."], "members": [{"member": "(0001), with the current along [11-20]"}, {"member": "(0001), with the current at right angles to [11-20]"}, {"member": "(10-10), with the current along [0001]"}, {"member": "(10-10), with the current at right angles to [0001]"}, {"member": "(11-20), with the current along [0001]"}, {"member": "(11-20), with the current at right angles to [0001]"}, {"member": "(10-11), with the current along [-12-10]"}, {"member": "(10-11), with the current at right angles to [-12-10]"}]}]}